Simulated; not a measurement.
{"formula": "Mn13Al4Sb2Si2O28", "space_group": "C2/m", "property": "relaxed structure and formation energy", "method": {"name": "r²SCAN+U (U = 1.7 eV on Mn)", "program": "dft", "known_error": "On oxides and halides with a U in our tests, it missed measured formation enthalpies by 0.03 eV per atom and volumes by 1% on average. Its competing phases and elements may have used any of our builds. Put on one zero, their energies agreed within 0.13 meV per atom in nine of ten, but about one magnetic run in fifty ended in another state."}, "notes": ["A learned potential took the relaxation's first steps, and DFT finished it. No distortion of lower symmetry was looked for, except any that an order of spins or orbitals brings, so the crystal may be unstable against one.", "The values with spin–orbit coupling rest on a further run, with no atom moved and the spins started along c. All the others leave it out.", "The hull is built from a list of measured and predicted phases of these elements, in the same method. Most of those were relaxed by a learned potential and then loosely by DFT, which in a few left the potential's cell as it was.", "The energies of the metals with a U, and of O₂, F₂ and Cl₂, each have a shift that is fitted to measured formation enthalpies.", "A label such as Mn1 counts that element's sites, in the structure's order.", "Our list of phases has no other structure of this formula, so none was compared.", "In our tests on oxides of divalent Mn or Ni, the gap in r²SCAN with a U was mostly too narrow, by up to 1.8 eV.", "r²SCAN+U can choose the wrong magnetic order, or give one to a crystal that really has none."], "caution": "Some of these results are doubtful; see the notes after them.", "structure": {"cell": {"a": 5.576, "b": 22.897, "c": 9.106, "beta": 100.77}, "sites": [["Mn", "2a", 0, 0, 0], ["Mn", "4g", 0, 0.2873, 0], ["Mn", "4g", 0, 0.4273, 0], ["Mn", "8j", 0.2166, 0.1455, 0.6435], ["Mn", "8j", 0.2229, 0.4297, 0.6515], ["Al", "8j", 0.2366, 0.2849, 0.6814], ["Sb", "4g", 0, 0.1411, 0], ["Si", "4i", 0.2361, 0, 0.6894], ["O", "4i", 0.0589, 0, 0.3522], ["O", "4i", 0.3129, 0, 0.8717], ["O", "8j", 0.0826, 0.2748, 0.3533], ["O", "8j", 0.1537, 0.4413, 0.3791], ["O", "8j", 0.1692, 0.1516, 0.3997], ["O", "8j", 0.1883, 0.2072, 0.1184], ["O", "8j", 0.1936, 0.0778, 0.1151], ["O", "8j", 0.2381, 0.3547, 0.1206]], "relaxed_in": "r²SCAN+U (U = 1.7 eV on Mn)", "before_relaxation": {"source": "a calculated one from the Materials Project", "space_group": "C2/m", "cell": {"a": 5.656, "b": 23.261, "c": 9.202, "beta": 100.78}, "sites": [["Mn", "2a", 0, 0, 0], ["Mn", "4g", 0, 0.2869, 0], ["Mn", "4g", 0, 0.4273, 0], ["Mn", "8j", 0.2165, 0.1466, 0.644], ["Mn", "8j", 0.2227, 0.4297, 0.651], ["Al", "8j", 0.2368, 0.2849, 0.6814], ["Sb", "4g", 0, 0.1411, 0], ["Si", "4i", 0.2355, 0, 0.6894], ["O", "4i", 0.0582, 0, 0.3508], ["O", "4i", 0.3139, 0, 0.8718], ["O", "8j", 0.081, 0.2742, 0.3528], ["O", "8j", 0.1556, 0.4414, 0.3794], ["O", "8j", 0.1722, 0.1521, 0.4007], ["O", "8j", 0.1888, 0.2074, 0.1183], ["O", "8j", 0.1937, 0.0779, 0.1149], ["O", "8j", 0.2373, 0.3546, 0.1202]]}}, "values": {"formation_energy_eV_per_atom": -2.433, "energy_above_hull_meV_per_atom": 0, "band_gap_eV": 1.93, "gap_is_direct": false, "least_direct_gap_eV": 1.99, "density_g_per_cm3": 4.56, "volume_Å3_per_atom": 11.66, "magnetic_order": "ferrimagnetic", "kind_of_order_is_decided_in_this_method": false, "net_moment_μB_per_formula_unit": 5.0, "formation_energy_with_spin_orbit_eV_per_atom": -2.432, "band_gap_with_spin_orbit_eV": 1.94, "dimensions_of_bonding": 3, "is_polar": false, "nearest_neighbours_Å": {"Si–O": 1.62, "Al–O": 1.75, "Sb–O": 1.98, "Mn–O": 2.02}, "neighbours": {"Mn1 and Mn2": "6 O at 2.19 to 2.28 Å [MnO₆ octahedron, angles 73 to 105°]", "Mn3": "6 O (2 at 2.17, 2 at 2.18 and 2 at 2.28 Å) [MnO₆ octahedron, angles 76 to 100°]", "Mn4": "5 O (2 at 2.12, 2 at 2.14 and 1 at 2.19 Å) [MnO₅ trigonal bipyramid]", "Mn5": "5 O (4 at 2.02 to 2.10 and 1 at 2.45 Å) [MnO₅ trigonal bipyramid]", "Al": "4 O (1 at 1.75, 2 at 1.76 and 1 at 1.80 Å) [AlO₄ tetrahedron, angles 103 to 117°]", "Sb": "6 O (2 at 1.98, 2 at 1.99 and 2 at 2.03 Å) [SbO₆ octahedron, angles 84 to 97°]", "Si": "4 O (1 at 1.62, 1 at 1.63 and 2 at 1.65 Å) [SiO₄ tetrahedron]", "O1": "1 Si at 1.62 Å and 2 Mn at 2.02 Å", "O2": "1 Si at 1.63 Å and 3 Mn (2 at 2.18 and 1 at 2.27 Å)", "O3": "2 Al at 1.76 Å (131° apart) and 1 Mn at 2.14 Å", "O4": "1 Si at 1.65 Å and 3 Mn (1 at 2.08, 1 at 2.14 and 1 at 2.45 Å)", "O5": "1 Al at 1.75 Å and 3 Mn (1 at 2.04, 1 at 2.12 and 1 at 2.19 Å)", "O6": "1 Al at 1.80 Å, 1 Sb at 2.03 Å and 2 Mn at 2.21 and 2.28 Å", "O7 and O8": "1 Sb at 1.98 to 1.99 Å and 3 Mn at 2.10 to 2.28 Å"}, "shortest_distances_of_other_pairs_Å": {"Mn–Al": 3.19, "Mn–Sb": 3.2, "Mn–Mn": 3.21, "Al–Al": 3.21, "Mn–Si": 3.23, "Al–Sb": 3.44, "Si–Si": 3.93}, "lowest_mixture_of_other_formulas": [{"formula": "Mn3O4", "space_group": "I4_1/amd", "share_of_atoms": 0.286, "formation_energy_eV_per_atom": -2.061}, {"formula": "MnAl2O4", "space_group": "Fd-3m", "share_of_atoms": 0.286, "formation_energy_eV_per_atom": -3.024, "structure_is_from": "the Materials Project"}, {"formula": "Mn2SiO4", "space_group": "Pnma", "share_of_atoms": 0.286, "formation_energy_eV_per_atom": -2.529, "structure_is_from": "the Materials Project"}, {"formula": "MnSb2O4", "space_group": "P4_2/mbc", "share_of_atoms": 0.143, "formation_energy_eV_per_atom": -1.671, "structure_is_from": "the Materials Project"}], "energy_above_that_mixture_meV_per_atom": -19}, "measured": ["Measured: volume 11.74 Å³/atom (diffraction)."], "notes_on_the_results": {"notes": ["Through its 5 to 6 O, each Mn shares edges with 2 to 4 Mn and 0 to 3 Sb, and corners with 2 to 5 Mn (Mn–O–Mn 103 to 117°), 0 to 4 Al, 0 to 1 Sb and 0 to 3 Si. Through its 4 O, Al shares corners with 7 Mn, 2 Al (Al–O–Al 131°) and 1 Sb. Through its 6 O, Sb shares edges with 6 Mn, and corners with 4 Mn and 2 Al. Through its 4 O, Si shares corners with 11 Mn.", "The formation energy is relative to Mn's fitted energy, fcc Al, rhombohedral Sb, diamond Si and O₂'s fitted energy.", "The relaxed crystal is itself among the listed phases, one from the Materials Project, and the Materials Project or the COD lists a sample in its space group.", "The magnetic order is undecided, since most of the net moment is that of Mn spins, alone or in chains or layers, on which the other spins' couplings largely cancel, and no order was obtained that differs only in that these alternate.", "Occupations of the d shells' natural orbitals, out of 1 for each spin, with U = 1.7 eV on Mn: Mn1, majority 1.00 × 2, 0.99 × 3 and minority 0.09, 0.08, 0.03, 0.02 × 2; Mn2, majority 1.00 × 3, 0.99 × 2 and minority 0.09 × 2, 0.03, 0.02 × 2; Mn3, majority 1.00 × 3, 0.99 × 2 and minority 0.10, 0.08, 0.03 × 2, 0.02; Mn4, majority 1.00 × 2, 0.99 × 2, 0.98 and minority 0.10, 0.06, 0.05, 0.03 × 2. Other sites are left out.", "The band gap is indirect, from a point near k = (0.49, 1, −0.18) to Γ. Both edges of the gap belong to the majority spin. The least direct gap within one spin lies at Γ. Here k is in the reciprocal axes of the conventional cell."]}, "run_times": {"relaxation_and_ground_state": ["The learned potential PET-OMat, first guess at the structure, which DFT may not use (49 atoms): 11 s on 4 vCPUs (Intel Xeon).", "r²SCAN+U single point, 18 runs (spin-polarised): from 41 s (49 atoms, 24 k-points, light settings) to 5.6 min (49 atoms, 80 k-points) on 4 vCPUs, summing to 28 min.", "r²SCAN+U single point, 44 runs (spin-polarised): from 17 s (49 atoms, 20 k-points, light settings) to 1.9 min (98 atoms, 40 k-points) on 16 vCPUs (AMD EPYC), summing to 22 min.", "r²SCAN+U single point (49 atoms, 80 k-points, spin-polarised): 5 s on one H100 GPU.", "r²SCAN+U relaxation (49 atoms, 20 k-points, spin-polarised, 6 steps): 29 s on 16 vCPUs (AMD EPYC).", "r²SCAN+U relaxation (49 atoms, 20 k-points, spin-polarised, 7 steps): 5.8 min on 4 vCPUs (Intel Xeon Platinum 8488C).", "r²SCAN+U relaxation (98 atoms, 12 k-points, spin-polarised, 6 steps): 8 s on one H100 GPU.", "r²SCAN+U single point with band energies, 3 runs (49 atoms, spin-polarised): from 79 s (15 k-points, bands at 12 k-points) to 3.0 min (80 k-points, bands at 66 k-points) on 16 vCPUs, summing to 5.9 min.", "r²SCAN+U+SOC single point with band energies (49 atoms, 15 k-points, bands at 12 k-points): 47 s on one H100 GPU.", "Together these used 9.7 vCPU-hours and 60 s of an H100."]}}